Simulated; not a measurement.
{"formula": "ZnGa2O4", "space_group": "Fd-3m", "property": "vacancy", "of": {"defect": "Ga vacancy", "charge": 0}, "method": {"name": "r²SCAN supercell, relaxed in a fixed cell", "program": "dft", "known_error": "In 25 pure metals the vacancy's energy was 0.3 eV from the measured one on average and up to 1.1 eV off, and five vacancies other than O's in compounds with a gap were 0.2 to 1.1 eV too low; no alloy or metallic compound was checked, and of magnetic compounds only two oxides, whose O vacancies were 0.3 and 0.9 eV too high."}, "notes": ["It is in a supercell of 84 atoms that repeats every 10.2 Å.", "In the compound the chemical potential of Ga is at most its element's, and wherever it is lower, the vacancy costs less by as much.", "Only the neutral defect was calculated, though in a crystal with a gap a charged one may cost less.", "The remaining notes are on the crystal's structure and ground state.", "The gap in r²SCAN is typically 20 to 30% too narrow, by our tests."], "caution": "Some of these results are doubtful; see the notes after them.", "structure": {"origin_choice": 2, "cell": {"a": 8.328}, "sites": [["Zn", "8a", 0.125, 0.125, 0.125], ["Ga", "16d", 0.5, 0.5, 0.5], ["O", "32e", 0.2616, 0.2616, 0.2616]], "relaxed_in": "r²SCAN", "starting_structure": "a calculated one from the Materials Project"}, "values": {"formation_energy_with_its_atom_put_in_its_element_eV": 9.93, "the_same_with_no_atom_moved_eV": 10.67, "element_as": "α-Ga (space group Cmce)", "change_of_net_moment_muB": 1.0}, "ground_state": {"method": "r²SCAN", "program": "dft", "energy_above_hull_meV_per_atom": 0, "magnetic_order": "none"}, "notes_on_the_results": {"notes": ["Relaxing moves the nearest atoms: 6 O by between 0.23 Å inwards and 0.23 Å outwards. That counts only the distance from the site, and the whole move is up to 0.87 Å. The distances that shorten by 0.4 Å or more, to under 3.6 Å, are 1 O–O from 2.95 to 1.33 Å, 2 O–Zn from 3.49 to 2.84 Å, 2 Ga–O from 3.67 to 3.04 Å and 2 O–O from 3.22 to 2.81 Å.", "The crystal's gap in r²SCAN is 3.23 eV, and the vacancy leaves 7.0 electrons in it, about 0.4 eV above the valence band, and 1.0 empty states in it, about 1.4 eV above the valence band. Further filled levels lie up to about 0.1 eV above the valence band.", "Many real oxides, nitrides and halides trap a hole on one or two anions beside a cation's vacancy, and a functional without exact exchange tends to spread it. So such a vacancy's empty levels may lie much deeper in the gap, and nothing here shows that it is a shallow acceptor.", "A learned potential (PET-OMat) gave DFT its first guess. It also pushed the atoms around this vacancy to look for other minima, and the lowest that it reached in that way led DFT to the form that counts. Such a search can miss a still lower one. Two further starting structures for DFT had a new bond between two of the vacancy's anions. Those gave no clearly lower form. Also relaxed: the same site from its first guess, 0.05 eV higher (its largest move is O's 0.16 Å and its highest filled level lies about 0.4 eV above the valence band); the same site from a starting structure with bonded anions, 0.90 eV higher (its largest move is O's 1.50 Å, its shortest new contact is O–O at 1.46 Å and its highest filled level lies about 0.7 eV above the valence band).", "The remaining notes are on the crystal's structure and ground state.", "Learned potentials relaxed some other structures of this formula and put them higher, and DFT didn't calculate them, so one may still be lower."]}, "run_times": {"this_property": ["The learned potential PET-OMat, relaxations of a supercell with a vacancy (83 atoms, 1 defect position): 51 s on 16 vCPUs (Intel Xeon).", "r²SCAN relaxation in a fixed cell, 9 runs (8 k-points): from 30 s (83 atoms, 5 steps) to 1.7 min (83 atoms, spin-polarised, 7 steps) on 16 vCPUs (AMD EPYC), summing to 9.6 min.", "r²SCAN single point, 13 runs (83 atoms, spin-polarised): from 32 s (8 k-points) to 2.0 min (3×3×3 k-mesh) on 16 vCPUs (AMD EPYC), summing to 13 min.", "r²SCAN single point, 2 runs (14 atoms): 4 s (48 k-points) and 7 s (162 k-points) on 4 vCPUs (AMD EPYC 9R45).", "Together these used 6.2 vCPU-hours.", "Its runs, timed or not, include those on the perfect crystal, but not any shared ones behind its element's energy."]}}